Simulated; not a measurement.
{"material": "amorphous Si₆₀Y₂₃Zr₁₇ oxynitride with 29% N", "family": "silicate glasses and oxynitrides", "design": {"base": "Si", "second": "Y", "second_percent": 23, "third": "Zr", "third_percent": 17, "fourth": null, "fourth_percent": 0, "nitrogen": 29}, "nominal_atomic_percent": {"N": 18.04, "O": 44.17, "Si": 22.67, "Y": 8.69, "Zr": 6.42}, "method": "One cell of this glass, which learned potentials quenched from the melt and DFT then relaxed. One cell's values scatter about the glass's. Springs kept the hot anions from pairing. So fast a quench leaves more disorder than a real glass has, and the composition may really crystallise or unmix. VASP then calculated the cells in r²SCAN+rVV10 at one k-point, without spin. A cell counts as relaxed if no force is over 0.15 eV/Å. A learned potential proposes how the ions follow a strain or a field, and directions in which it slides are pinned. That can leave one cell's modulus a fifth too high. The moduli are Voigt's averages, an upper bound. Neighbours are counted within 1.32 times the cation's usual distance to its three nearest anions, and their means are over the cations. The mean bond length averages each kind of bond's median. The formation energy is from the elements' crystals and molecules, whose runs had their own cutoff and k-meshes, with no correction. The electrons' responses are plain r²SCAN's. The spectrum is of independent electrons on a finer mesh, with the empty bands raised by HSE06's shift. Tauc's line is fitted where α is 30,000 to 200,000 per cm, and no gap is given where it ends well below the cells' lowest transitions. The index is at 633 nm, from ε∞ in a finite field, with that spectrum's dispersion.", "check_against_measurements": {"summary": "Against measurements on dense films and bulk glasses of oxides and oxynitrides, this method's mean error, and its root-mean-square error in a change, were: density 1% low and 5% (45 cases); Young's modulus 18% low and 21% (29 cases); index 1% high and 3% (34 cases); dielectric constant κ 3% low and 37% (76 cases); Tauc gap 13% low and 23% (31 cases, and 1 with no value). Over amorphous materials of all sorts, they were 1% high and 2% for 50 bond lengths, and 1% high and 13% for 53 coordination numbers. No formation energy or thermal conductivity was compared.", "properties": {"density": {"bar": "met", "least_change_taken_as_resolved": "12%"}, "Young's modulus": {"bar": "missed, with an error in a change of 21% (23% among films), against a bar of 11% and 64% for predicting no change", "least_change_taken_as_resolved": "26%"}, "refractive index": {"bar": "missed, with an error in a change of 4.1% among films, against a bar of 3.5% and 19% for predicting no change", "least_change_taken_as_resolved": "7%"}, "dielectric constant κ": {"bar": "missed, with an error in a change of 37% (45% among films), against a bar of 15% and 90% for predicting no change", "least_change_taken_as_resolved": "57%"}, "Tauc gap": {"bar": "missed, with an error in a change of 23%, against a bar of 9% and 39% for predicting no change", "least_change_taken_as_resolved": "26%"}, "mean bond length": {"bar": "missed, with an error in a change of 2.7% among films, against a bar of 2% and 22% for predicting no change", "least_change_taken_as_resolved": "4%"}, "mean coordination number": {"bar": "missed, with an error in a change of 13% (15% among films), against a bar of 10% and 69% for predicting no change", "least_change_taken_as_resolved": "17%"}}}, "atoms_in_the_cell": {"N": 18, "O": 43, "Si": 23, "Y": 8, "Zr": 6}, "density_g_per_cm3": 3.568, "youngs_modulus_gpa": 103.523, "mean_coordination": 4.676, "mean_bond_length_angstrom": 1.95, "formation_energy_ev_per_atom": -2.661, "static_dielectric_constant": 10.567, "refractive_index": 1.864, "tauc_gap_ev": 4.537, "bulk_modulus_gpa": 85.228, "shear_modulus_gpa": 39.891, "electronic_dielectric_constant": 3.373, "hse06_gap_between_levels_at_gamma_ev": 4.467, "failures": [], "structure_from_the_learned_potential": {"cubic_cell_side_angstrom": 10.983, "positions_angstrom": {"N": [[3.729, 5.071, 10.526], [5.341, 7.555, 10.012], [6.408, 9.897, 7.507], [1.428, 6.563, 10.471], [7.931, 3.446, 7.332], [7.977, 7.952, 8.782], [7.507, 5.987, 6.05], [7.613, 5.833, 0.795], [2.638, 9.3, 4.363], [0.588, 9.305, 10.928], [2.099, 5.247, 1.822], [0.973, 1.639, 10.813], [8.416, 3.254, 1.535], [2.156, 8.449, 8.625], [9.405, 5.455, 8.665], [4.041, 10.047, 0.086], [1.402, 5.897, 7.434], [7.181, 10.423, 10.014]], "O": [[0.967, 7.021, 4.571], [1.24, 0.801, 4.429], [7.039, 0.3, 1.69], [0.734, 10.079, 7.072], [3.916, 2.096, 1.232], [5.874, 3.738, 0.813], [6.945, 0.177, 4.908], [3.813, 0.621, 4.137], [10.409, 6.291, 1.758], [9.717, 7.349, 6.6], [0.002, 1.23, 8.079], [9.148, 10.31, 7.924], [1.443, 3.348, 8.835], [7.84, 3.714, 4.5], [5.613, 2.212, 3.112], [9.322, 0.671, 0.505], [10.657, 7.577, 9.011], [4.88, 2.059, 9.172], [2.321, 4.4, 4.556], [0.176, 4.231, 0.244], [5.856, 8.641, 1.356], [4.967, 3.21, 6.461], [1.479, 8.159, 2.292], [10.495, 9.891, 3.681], [9.954, 0.563, 5.717], [2.514, 0.135, 9.05], [3.265, 7.691, 6.275], [3.962, 6.412, 8.135], [9.022, 7.112, 3.932], [9.943, 1.425, 3.191], [3.546, 7.409, 0.966], [5.934, 5.29, 8.736], [3.356, 6.722, 3.679], [8.543, 9.116, 0.908], [2.363, 10.92, 2.159], [5.221, 9.138, 5.293], [9.964, 3.054, 9.401], [7.637, 8.608, 5.646], [4.283, 4.245, 2.966], [3.403, 10.205, 6.908], [7.563, 3.649, 9.895], [9.895, 4.61, 5.711], [10.822, 3.98, 2.729]], "Si": [[2.569, 7.094, 7.64], [0.374, 2.166, 9.32], [6.622, 9.89, 5.805], [2.725, 6.116, 0.461], [9.346, 7.098, 8.203], [0.967, 8.087, 9.877], [2.407, 10.876, 3.76], [0.421, 5.038, 1.634], [7.433, 4.168, 0.502], [8.516, 7.251, 5.441], [8.736, 3.924, 8.758], [4.956, 3.112, 1.934], [10.638, 0.372, 4.238], [4.596, 8.456, 0.322], [3.66, 9.14, 5.68], [8.03, 10.674, 0.505], [4.706, 6.027, 9.556], [10.39, 0.038, 7.192], [2.097, 7.82, 3.682], [7.764, 9.713, 8.58], [2.108, 10.016, 7.936], [8.248, 4.422, 5.923], [2.971, 5.211, 3.265]], "Y": [[8.798, 5.166, 2.863], [4.926, 10.917, 2.059], [4.0, 2.69, 4.728], [10.392, 8.481, 2.085], [6.18, 7.291, 7.403], [7.734, 1.694, 3.51], [3.1, 2.877, 10.294], [4.989, 10.823, 9.128]], "Zr": [[0.706, 5.428, 5.624], [7.283, 7.671, 0.059], [10.209, 2.331, 1.257], [0.426, 5.185, 9.275], [1.918, 10.717, 0.171], [5.973, 3.371, 8.086]]}}, "structure_relaxed_by_dft": {"cubic_cell_side_angstrom": 10.981, "positions_angstrom": {"N": [[3.74, 5.072, 10.495], [5.351, 7.575, 10.005], [6.423, 9.914, 7.514], [1.428, 6.556, 10.474], [7.931, 3.428, 7.32], [7.975, 7.951, 8.762], [7.511, 5.988, 6.034], [7.633, 5.849, 0.78], [2.657, 9.313, 4.34], [0.56, 9.314, 10.905], [2.127, 5.239, 1.823], [0.956, 1.621, 10.8], [8.436, 3.267, 1.519], [2.134, 8.439, 8.615], [9.405, 5.435, 8.644], [4.038, 10.057, 0.105], [1.398, 5.864, 7.432], [7.189, 10.396, 10.027]], "O": [[0.96, 7.032, 4.547], [1.234, 0.81, 4.469], [7.042, 0.3, 1.701], [0.735, 10.103, 7.066], [3.898, 2.137, 1.249], [5.886, 3.755, 0.832], [6.881, 0.146, 4.872], [3.814, 0.634, 4.141], [10.425, 6.256, 1.766], [9.733, 7.331, 6.591], [10.966, 1.283, 8.028], [9.162, 10.317, 7.949], [1.43, 3.348, 8.839], [7.8, 3.698, 4.492], [5.615, 2.209, 3.115], [9.323, 0.668, 0.509], [10.647, 7.526, 9.031], [4.878, 2.054, 9.198], [2.333, 4.429, 4.558], [0.224, 4.211, 0.248], [5.862, 8.653, 1.37], [4.965, 3.231, 6.474], [1.487, 8.174, 2.261], [10.525, 9.886, 3.681], [9.914, 0.551, 5.709], [2.511, 0.13, 9.05], [3.199, 7.673, 6.245], [3.965, 6.443, 8.121], [9.028, 7.125, 3.917], [9.939, 1.421, 3.197], [3.569, 7.398, 0.956], [5.944, 5.318, 8.7], [3.371, 6.752, 3.668], [8.542, 9.113, 0.937], [2.306, 10.961, 2.168], [5.229, 9.043, 5.353], [9.942, 3.044, 9.43], [7.657, 8.611, 5.663], [4.317, 4.275, 2.989], [3.41, 10.18, 6.91], [7.545, 3.661, 9.884], [9.867, 4.612, 5.65], [10.848, 3.948, 2.745]], "Si": [[2.546, 7.08, 7.629], [0.36, 2.163, 9.312], [6.615, 9.873, 5.814], [2.74, 6.108, 0.45], [9.336, 7.08, 8.194], [0.954, 8.078, 9.882], [2.399, 10.896, 3.765], [0.452, 5.01, 1.648], [7.438, 4.181, 0.497], [8.527, 7.248, 5.434], [8.727, 3.91, 8.748], [4.962, 3.131, 1.949], [10.635, 0.373, 4.244], [4.606, 8.465, 0.327], [3.649, 9.115, 5.675], [8.033, 10.668, 0.515], [4.716, 6.045, 9.539], [10.38, 0.051, 7.186], [2.095, 7.836, 3.662], [7.773, 9.709, 8.584], [2.103, 10.005, 7.937], [8.226, 4.411, 5.914], [2.994, 5.233, 3.269]], "Y": [[8.814, 5.145, 2.884], [4.943, 10.909, 2.088], [3.99, 2.709, 4.742], [10.375, 8.439, 2.118], [6.157, 7.302, 7.344], [7.726, 1.679, 3.521], [3.097, 2.876, 10.3], [4.979, 10.82, 9.121]], "Zr": [[0.688, 5.437, 5.609], [7.297, 7.682, 0.049], [10.226, 2.322, 1.26], [0.417, 5.185, 9.291], [1.907, 10.7, 0.176], [5.971, 3.377, 8.104]]}}, "run_times": ["melt and quench on the learned potential PET-MAD-S 1.6 (with VASP's single points, to correct its pressure), 6 runs (98 to 103 atoms): 4,229 to 4,882 s each on 4 vCPUs (AMD EPYC).", "r²SCAN+rVV10 relaxation in VASP, 6 runs (98 to 103 atoms): 318 to 752 s each on 16 vCPUs (AMD EPYC, Intel Xeon).", "r²SCAN response to a field in VASP, 4 runs (98 to 103 atoms): 1,193 to 1,836 s each on 16 vCPUs (AMD EPYC).", "r²SCAN+rVV10 force constants in VASP, 4 runs (98 to 103 atoms): 366 to 775 s each on 16 vCPUs (AMD EPYC, Intel Xeon).", "r²SCAN+rVV10 elastic constants in VASP, 6 runs (98 to 103 atoms): 511 to 895 s each on 16 vCPUs (AMD EPYC, Intel Xeon).", "HSE06 levels in VASP, 4 runs (98 to 103 atoms): 114 to 324 s each on 16 vCPUs (AMD EPYC, Intel Xeon).", "r²SCAN optical spectrum in VASP, 4 runs (98 to 103 atoms): 349 to 440 s each on 16 vCPUs (AMD EPYC, Intel Xeon)."]}